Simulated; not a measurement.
{"film": "amorphous Ga–Zn oxide (Ga:Zn = 5:1)", "defect": "an oxygen vacancy", "method": "Plane-wave PAW DFT in VASP 6.6.1, with the potentials In_d, Ga_d_GW, Zn, O and H, at 450 eV, in a periodic amorphous cell of about 72 metal atoms, made self-consistent at the one k-point (¼, ¼, ¼). Each run begins with a rough one in PBEsol, which in a charged cell gives a BRMIX warning, as it starts from neutral atoms. Every run is a single point at a structure that r²SCAN relaxed in our DFT code, in a cell that a learned potential had quenched. A defect's structure is a minimum from a search about one site. It needn't be the lowest there, nor its charge the stable one. The cell has one defect for about 100 O, and a uniform background cancels any charge. Its O are matched to the perfect film's by the least movement, which also names any vacant site, and a distance from the defect is from the nearest of that site and its H. The O K edge is the absorption of X-rays by one O's 1s electron, in the dipole approximation, as the mean of three polarisations. The cell is made self-consistent, without spin, with a whole 1s electron or half of one taken from that O and from the cell, in the meta-GGA r²SCAN or LAK. With that density held, the empty levels are found at four special k-points. A line's energy is its level, plus the cost in total energy of the whole hole in the same functional, plus one constant for each method, which puts crystalline ZnO's highest peak at 537.6 eV, the median of seven published spectra, which span 1.1 eV. Lines are Gaussians, 1 eV wide at half height, and there are no vibrations or excitations of a second electron. Everything is for 528 to 548 eV. The edge is where the cross-section first reaches 0.25 Mb, the mean energy is weighted by it, and a peak is a maximum that stands out by 3% of the highest. An initial-state shift is the depth of r²SCAN's 1s level with no hole, less the mean in the perfect cell. For that, the levels of the half of the atoms that lie furthest from the defect are aligned with the perfect cell's. The O is the hydroxyl's, or at a vacancy the one within 4 Å whose level the vacancy changes most, up or down. It's compared with the O at the same site of the perfect film. A film's spectrum would be the mean over all its O. In, Ga and Zn count as bonded to O within 2.65, 2.35 and 2.5 Å, and to H within 2.45, 2.2 and 2.25, and H to O within 1.3.", "film's_making": "The film is modelled by 8 cubic, periodic and stoichiometric cells of 174 atoms, with no surface and no hydrogen of their own. A learned potential cooled each from a melt, at 10 K/ps from 1,900 to 700 K, at no pressure. r²SCAN relaxed the cells to zero pressure, though a cube keeps a shear stress of about 1 GPa, and aged them: it put a vacancy (neutral, and +2) or a proton at each O, or a hydride beside each metal atom, relaxed, undid that and relaxed again, and kept any form that was over 0.04 eV lower with no O–O or metal–metal bond. A wider search can still find lower ones. A sputtered or ALD film isn't made so, and its structure may differ.", "known_errors": "At three sites in r²SCAN with a whole hole, a 3×3×3 mesh in place of the four k-points changed the cross-section by 1% on average, and moved the edge and peaks by at most 0.1 eV, though a faint peak can come or go. No larger cell was tried, and no second code has repeated a spectrum.", "lab_check": "Six measured peaks of crystalline β-Ga₂O₃, In₂O₃ and Mg(OH)₂ were compared with our nearest ones. On the scale that we had fixed beforehand, from the highest peaks of ZnO and MgO, r²SCAN's with a whole hole were 1.0 eV off on average, or 30% of the peaks' spacing, which misses our bar of 15%. That matched different peaks of MgO, so after seeing the spectra we set the scale here on ZnO alone. On it the miss is 0.5 eV (15%) with a whole hole in either functional, which is no fresh test. Half a hole does as well on the oxides, but gives no separate first peak in the hydroxide. The heights weren't checked, and we found no measured spectrum of a film like these or of a defect.", "series": "O K edges: oxygen vacancies in amorphous Ga–Zn oxide (Ga:Zn = 5:1)", "cell": {"name": "cell 4, site 130", "atoms_with_no_defect": "Ga60 Zn12 O102", "side_Å": 12.78, "film's_density_g/cm³": 5.2}, "charge": "0", "metals_about_the_vacant_site_in_the_perfect_film": "Ga3", "atoms_within_4_Å_of_the_defect_or_described_below,_by_their_numbers_in_this_cell,_xyz_in_Å": "the vacant site: 0.00 0.00 0.00; Ga 3: 0.45 -0.89 1.08; Ga 55: -1.03 1.11 0.65; O 90: -1.44 0.75 -1.28; Ga 44: -0.13 -0.04 -2.27; O 166: 1.50 -0.64 -1.62; O 144: 0.19 2.45 1.36; O 111: 1.84 -0.11 2.16; O 130: 1.41 -2.51 0.41; O 117: -0.69 -2.22 1.89; O 150: -2.35 0.96 2.04; Ga 34: 1.44 1.68 2.59; Ga 21: 2.94 0.59 -1.65; O 76: -2.32 2.55 0.14; O 74: -1.12 -1.39 -3.00; Ga 38: 2.09 -2.49 -1.34; Zn 63: 1.38 3.24 -0.20; O 107: 2.18 2.23 -1.68; Ga 27: -3.31 0.87 -1.46; O 86: 0.65 0.89 -3.73; O 131: 2.81 2.39 1.42", "O": "atom 117", "is": "the most changed O within 4 Å", "neighbours_(and_how_many_O_each_metal_has)": "Ga at 1.83 Å (4 O), Ga at 1.89 Å (5 O), Ga at 1.93 Å (3 O)", "from_the_defect_Å": 3.0, "in_the_perfect_film": "Ga at 1.85 Å (4 O), Ga at 1.87 Å (4 O), Ga at 1.91 Å (4 O)", "moved_from_there_Å": 0.12, "initial-state_shift_in_r²SCAN_eV": -0.09, "of_which_the_change_from_the_perfect_film_eV": -0.46, "absorption_in_the_perfect_film": {"cross-section_in_Mb_at_every_0.5_eV_from_528_eV": {"r²SCAN, whole hole": "0.00 0.00 0.00 0.00 0.00 0.00 0.00 0.00 0.01 0.06 0.17 0.43 0.83 1.22 1.25 1.12 1.05 0.98 0.85 0.78 0.83 0.85 0.78 0.71 0.72 0.69 0.63 0.56 0.44 0.35 0.31 0.30 0.31 0.31 0.31 0.33 0.36 0.38 0.41 0.43 0.38", "r²SCAN, half a hole": "0.00 0.00 0.00 0.00 0.00 0.00 0.00 0.01 0.03 0.08 0.17 0.31 0.54 0.81 0.97 1.12 1.26 1.20 0.97 0.91 0.99 1.02 0.95 0.95 0.98 0.97 0.93 0.78 0.59 0.48 0.43 0.41 0.40 0.39 0.39 0.40 0.41 0.46 0.51 0.48 0.41", "LAK, whole hole": "0.00 0.00 0.00 0.00 0.00 0.00 0.00 0.00 0.02 0.06 0.18 0.45 0.85 1.22 1.24 1.13 1.06 0.99 0.84 0.77 0.78 0.77 0.72 0.67 0.67 0.65 0.59 0.52 0.42 0.34 0.30 0.29 0.31 0.31 0.31 0.33 0.36 0.39 0.41 0.41 0.35"}, "peaks_in_eV_(and_Mb)": {"r²SCAN, whole hole": "534.7 (1.28), 538.4 (0.86), 547.4 (0.43)", "r²SCAN, half a hole": "536.1 (1.27), 538.3 (1.02), 539.9 (0.98), 547.1 (0.51)", "LAK, whole hole": "534.7 (1.27), 547.2 (0.42)"}, "edge_eV": {"r²SCAN, whole hole": 533.19, "r²SCAN, half a hole": 533.31, "LAK, whole hole": 533.16}, "mean_energy_eV": {"r²SCAN, whole hole": 538.96, "r²SCAN, half a hole": 539.47, "LAK, whole hole": 538.9}}, "absorption_with_the_defect": {"cross-section_in_Mb_at_every_0.5_eV_from_528_eV": {"r²SCAN, whole hole": "0.00 0.00 0.00 0.00 0.00 0.00 0.00 0.02 0.07 0.14 0.26 0.48 0.83 1.12 1.18 1.10 0.97 0.86 0.79 0.80 0.78 0.71 0.67 0.73 0.75 0.73 0.67 0.54 0.42 0.36 0.35 0.35 0.34 0.33 0.33 0.34 0.39 0.43 0.44 0.39 0.36", "r²SCAN, half a hole": "0.00 0.00 0.00 0.00 0.00 0.00 0.02 0.05 0.09 0.15 0.24 0.40 0.63 0.85 1.02 1.14 1.11 0.97 0.89 0.99 1.01 0.85 0.81 0.87 0.92 0.97 0.92 0.74 0.59 0.50 0.47 0.45 0.43 0.41 0.39 0.43 0.49 0.52 0.48 0.43 0.42", "LAK, whole hole": "0.00 0.00 0.00 0.00 0.00 0.00 0.00 0.03 0.08 0.14 0.27 0.50 0.85 1.13 1.18 1.10 0.96 0.83 0.76 0.76 0.74 0.68 0.64 0.67 0.70 0.69 0.63 0.51 0.40 0.35 0.35 0.35 0.33 0.31 0.32 0.34 0.39 0.43 0.42 0.37 0.35"}, "peaks_in_eV_(and_Mb)": {"r²SCAN, whole hole": "534.9 (1.18), 539.8 (0.75), 546.7 (0.44)", "r²SCAN, half a hole": "535.6 (1.15), 537.8 (1.03), 540.6 (0.97), 546.5 (0.52)", "LAK, whole hole": "534.9 (1.18), 540.0 (0.70), 546.6 (0.44)"}, "edge_eV": {"r²SCAN, whole hole": 532.97, "r²SCAN, half a hole": 533.04, "LAK, whole hole": 532.95}, "mean_energy_eV": {"r²SCAN, whole hole": 539.01, "r²SCAN, half a hole": 539.42, "LAK, whole hole": 538.95}}, "change_from_the_perfect_film_eV": {"edge": {"r²SCAN, whole hole": -0.21, "r²SCAN, half a hole": -0.27, "LAK, whole hole": -0.21}, "mean energy": {"r²SCAN, whole hole": 0.05, "r²SCAN, half a hole": -0.05, "LAK, whole hole": 0.05}}, "run_times": ["r²SCAN ground state, with core levels and field gradients, in VASP, 2 runs (173 to 174 atoms): 527 to 620 s each on 16 vCPUs (AMD EPYC, Intel Xeon).", "r²SCAN single point with a core hole, and its absorption at that density, in VASP, 2 runs (173 to 174 atoms): 1,634 to 1,857 s each on 16 vCPUs (Intel Xeon).", "r²SCAN single point with half a core hole, and its absorption at that density, in VASP, 2 runs (173 to 174 atoms): 1,971 to 2,410 s each on 16 vCPUs (Intel Xeon).", "LAK single point with a core hole, and its absorption at that density, in VASP, 2 runs (173 to 174 atoms): 1,873 to 2,045 s each on 16 vCPUs (AMD EPYC, Intel Xeon).", "LAK ground state, with core levels and field gradients, in VASP, 2 runs (173 to 174 atoms): 451 to 899 s each on 16 vCPUs (AMD EPYC, Intel Xeon)."]}